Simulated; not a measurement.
{"series": "CN* → C* + N* on Mo(321)", "what_changes": "the layer that covers the face", "about": "These values are gathered from the members' own records, and the series may have further members that aren't given here. A pair of members is compared in the methods that have both. The methods disagree on it if two put it in opposite orders, each by more than any stated margin, and it's otherwise too close to tell if one is within that margin. Signs are counted likewise. A percentage is null where the mean size is within the margin. Agreement between methods doesn't show that they're right.", "quantities": [{"quantity": "the top above the reactants, in eV", "methods_and_checks": ["Plane-wave PAW DFT. rev-vdW-DF2 made the structures and vibrations, from starts that learned potentials proposed, and r²SCAN+rVV10, optB88-vdW and RPBE are single points on those structures. optB88-vdW is close kin to rev-vdW-DF2, so their agreement shows little. RPBE has no dispersion, so it binds large fragments too weakly, to the slab and to each other. A star marks what is adsorbed. Energies are electronic, with no zero-point energy unless they say so. PET-MAD ran with D3 dispersion. A covered cell keeps its whole layer, and no barrier to getting through that is counted. Against 15 barriers of small molecules on Ru, Rh, Ir and NiAl, derived from measurements (three are those of functionals that match molecular beams, one of them RPBE), the mean absolute error was 0.41 eV (46% of the mean size) in rev-vdW-DF2, 0.50 (55%) in r²SCAN+rVV10, 0.35 (39%) in optB88-vdW and 0.16 (18%) in RPBE. On average rev-vdW-DF2 put the 7 from the gas 0.56 eV (77%) too low, the 5 splittings on the surface 0.29 eV (31%) too low and the 3 recombinations 0.28 eV (22%) too high. In rev-vdW-DF2, 29 differences between them of over 0.2 eV (0.87 on average) were 58% off, and 86% had the right sign. So rev-vdW-DF2 missed our pass mark (0.2 eV and 25%, with differences under 50% off and 85% right in sign). RPBE met it. Trends between faces are barely tested. No measured case had a halogen, a precursor or a large ligand, or was on Mo or a silicide. That check is of clean faces. Among spectators only two values were checked, water's binding among O on Ru and CO's barrier to burning among O on Rh (with 0.44 of a layer, against the measured 0.5), and the mean absolute error was 0.18 eV (20% of the mean size) in rev-vdW-DF2, 0.33 (37%) in r²SCAN+rVV10, 0.18 (21%) in optB88-vdW and 0.27 (30%) in RPBE. These are too few for a pass."], "members": [{"member": "none", "rev-vdW-DF2": 1.1, "r²SCAN+rVV10": 1.22, "optB88-vdW": 1.1, "RPBE": 1.14}, {"member": "C*, 10 in the cell, or 9.0 a nm²", "note": "Its own record lists doubts.", "rev-vdW-DF2": 1.46, "r²SCAN+rVV10": 1.56, "optB88-vdW": 1.47, "RPBE": 1.48}], "agreement": {"margin": 0.05, "all methods but RPBE": {"on_each_member's_sign": {"agree": 2, "disagree": 0}, "on_each_pair's_order": {"agree": 1, "disagree": 0}}, "all methods": {"on_each_member's_sign": {"agree": 2, "disagree": 0}, "on_each_pair's_order": {"agree": 1, "disagree": 0}}, "r²SCAN+rVV10 against rev-vdW-DF2": {"on_each_member's_sign": {"agree": 2, "disagree": 0}, "on_each_pair's_order": {"agree": 1, "disagree": 0}, "mean_difference": 0.11, "mean_absolute_difference_as_percent_of_the_mean_size": 8.6, "mean_absolute_difference_in_changes_between_members_as_percent_of_their_mean_size": 5.6}, "optB88-vdW against rev-vdW-DF2": {"on_each_member's_sign": {"agree": 2, "disagree": 0}, "on_each_pair's_order": {"agree": 1, "disagree": 0}, "mean_difference": 0.005, "mean_absolute_difference_as_percent_of_the_mean_size": 0.4, "mean_absolute_difference_in_changes_between_members_as_percent_of_their_mean_size": 2.8}, "RPBE against rev-vdW-DF2": {"on_each_member's_sign": {"agree": 2, "disagree": 0}, "on_each_pair's_order": {"agree": 1, "disagree": 0}, "mean_difference": 0.03, "mean_absolute_difference_as_percent_of_the_mean_size": 2.3, "mean_absolute_difference_in_changes_between_members_as_percent_of_their_mean_size": 5.6}}}]}